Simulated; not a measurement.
{"fragment": "CH3CH2C", "formula": "C3H5", "face": "C54-TiSi₂(111)", "about": "Part of a network of reactions for the thermal atomic layer deposition of TiSi2 on itself. The slab was cut from the crystal at rev-vdW-DF2's lattice (a = 4.805, b = 8.267, c = 8.541 Å), and is 6.9 Å thick, with its lowest 42% of atoms held and Si outermost. In rev-vdW-DF2 it had the lowest surface energy of 26 endings of 9 low-index faces that aren't polar, each in its smallest cell, at chemical potentials midway between those of the film's equilibria with its two neighbouring solids. In rev-vdW-DF2's tests of this slab with Cl, CO and an adatom, a finer k-mesh than the energies' moved an energy of adsorption by up to 0.01 eV (1.1%), a wider cell (where the site was the same) by 0.006 eV (0.5%), and more held layers by 0.04 eV (3.5%), where the percentages are of those energies' mean size. The film is taken to be this form of the crystal, though it may grow in another, or be amorphous.", "method": "Plane-wave PAW DFT. rev-vdW-DF2 made the structures and vibrations, from starts that learned potentials proposed, and r²SCAN+rVV10, optB88-vdW and RPBE are single points on those structures. optB88-vdW is close kin to rev-vdW-DF2, so their agreement shows little, and RPBE has no dispersion, so it binds large fragments too weakly. A star marks what is adsorbed. Each fragment is alone in its cell on a clean face, where a film that grows is crowded and rough. Energies are electronic, with no zero-point energy unless they say so. The slab is Ti24Si48, with its lowest 30 atoms held, in a cell of 1.36 nm² by 25 Å, with a dipole correction. Its k-mesh is 2×2 shifted for structures and 3×3 for energies, which are extrapolated from a Gaussian smearing of 0.2 eV. Each energy had a search for lower electronic states. rev-vdW-DF2's also tested for a magnet, and the other methods have spin only where it found one. Free molecules and solids were relaxed in rev-vdW-DF2 too, in cells and meshes of their own, and each method has one cutoff for them and the slab. Atoms count as bonded within 1.22 times the sum of their covalent radii plus 0.1 Å, and hollows of different stacking aren't told apart. Wavenumbers are with the slab held still, so by the reduced mass the stretch of a bond to one of its atoms is too low, by up to about half where that atom is much the lighter.", "search": "The learned potential PET-MAD relaxed 112 starts, which were made by docking it at random sites. It then tried 64 changes to the lowest. Another learned potential relaxed 144 more starts. DFT relaxed 5 of the proposed structures.", "known_errors": ["Against 9 binding energies of H, O and small molecules on Ru, Rh and Ir, derived from measurements, the mean absolute error was 0.33 eV (29% of the mean size) in rev-vdW-DF2, 0.49 (43%) in r²SCAN+rVV10, 0.33 (29%) in optB88-vdW and 0.29 (25%) in RPBE. In rev-vdW-DF2, all of them were too strong. RPBE's error is mostly that of NH₃ and two alkanes, which it binds too weakly or not at all. In rev-vdW-DF2, 7 differences between them of over 0.2 eV (0.61 on average) were 25% off, and 100% had the right sign. So rev-vdW-DF2 missed our pass mark (0.2 eV and 25%, with differences under 50% off and 85% right in sign). Trends between faces are barely tested. No measured case had a halogen, a precursor or a large ligand, or was on Mo or a compound.", "A random 75 early fragments were searched again, about three times as hard and from another seed. In rev-vdW-DF2 that found a state over 0.1 eV lower (3% of a mean formation energy) in 6 of them, by at most 0.8 eV. The larger ones among them had had about 50 to 65 starts on PET-MAD, where later ones have 112."], "first_starts_that_became_something_else_on_PET-MAD": {"CH3CHCH*": 2}, "formation_energy_eV": {"reaction": "3 CH4(g) → CH3CH2C* + 3.5 H2(g)", "rev-vdW-DF2": 2.36, "r²SCAN+rVV10": 2.7, "optB88-vdW": 2.38, "RPBE": 3.41, "range": "1.05 eV, 39% of their mean size (0.34 eV without RPBE)", "signs": "agree"}, "in_rev-vdW-DF2": {"bonded": "C to 2 Si and 2 Ti", "bonds_to_the_slab_Å": {"C1–Si(s)": [1.89, 1.92], "C1–Ti(s)": [2.25, 2.38]}, "own_bonds_Å": {"C1–C2": 1.55, "C2–H3": 1.11, "C2–H4": 1.11, "C2–C5": 1.53, "C5–H6": 1.1, "C5–H7": 1.1, "C5–H8": 1.1}, "bader_charge_e": -1.72, "bader_charges_e": {"C1": -1.76, "C2": 0.05, "H3": -0.0, "H4": -0.02, "C5": 0.03, "H6": -0.01, "H7": -0.0, "H8": -0.0}, "work_function_eV": {"clean": 4.68, "with_it": 4.48}, "d_band_centre_of_the_bonded_atoms_when_clean_eV": 1.08, "largest_move_of_a_slab_atom_Å": 0.26, "wavenumbers_cm-1": "57 86 182 198 270 341 446 620 759 868 1005 1039 1053 1229 1277 1355 1412 1433 1439 2851 2871 2928 2988 3006", "poses_and_their_eV_above_it_on_the_structures_mesh": [["C to 2 Si and 2 Ti", 0.0], ["C to 2 Si and 1 Ti", 0.08], ["C to 2 Si and 2 Ti", 0.09]], "structure_Å": "C1 0.00 0.00 0.28; C2 0.40 -0.09 1.78; H3 1.46 -0.41 1.84; H4 0.38 0.91 2.25; C5 -0.48 -1.05 2.59; H6 -0.42 -2.07 2.19; H7 -1.53 -0.74 2.55; H8 -0.15 -1.06 3.64; Ti(s) 1.20 0.62 -1.68; Ti(s) -1.86 -0.13 -0.97; Si(s) 0.16 -1.63 -0.66; Si(s) -0.46 1.85 0.08"}, "run_times": ["a search for a fragment's poses with the learned potential PET-MAD (80 atoms): 277 s on 16 vCPUs (AMD EPYC).", "relaxations with a learned potential, and not DFT (80 atoms): 32 s on one shared H100.", "rev-vdW-DF2 relaxation of a slab, 6 runs (72 to 80 atoms): 25 to 118 s each on 16 vCPUs (AMD EPYC).", "rev-vdW-DF2 single point on a slab, with a search for lower electronic states, 4 runs (72 to 80 atoms): 14 to 351 s each on 16 vCPUs (AMD EPYC).", "r²SCAN+rVV10 single point on a slab, with a search for lower electronic states, 2 runs (72 to 80 atoms): 85 to 121 s each on 16 vCPUs (AMD EPYC).", "optB88-vdW single point on a slab, with a search for lower electronic states, 2 runs (72 to 80 atoms): 27 to 46 s each on 16 vCPUs (AMD EPYC).", "RPBE single point on a slab, with a search for lower electronic states, 2 runs (72 to 80 atoms): 19 to 35 s each on 16 vCPUs (AMD EPYC).", "rev-vdW-DF2 force constants of an adsorbate by finite differences in the DFT code, 2 runs (80 atoms): 277 to 323 s each on 16 vCPUs (AMD EPYC)."]}